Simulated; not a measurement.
{"molecule": "Mn(SiH3)(CO)5", "what": "The cross section and rate for the ionisation of pentacarbonyl(silyl)manganese by electrons, with its polarisability, in the gas", "formula": "C5H3MnO5Si", "ligands": {"SiH3": "silyl", "CO": "carbonyl"}, "about": "Each species is calculated as one molecule in vacuum, in its lowest form found. Molecules are chosen to fill series, and some have never been made.", "series": ["The ions of Mn(CO)5X, in the gas"], "method": {"structure": "The lowest form found of the neutral, a singlet, from starts that the learned potential OrbMol-v2 proposed. It was relaxed in ωB97X-D3(BJ), in PySCF.", "cross_section": "The binary-encounter-Bethe (BEB) model of Kim and Rudd (Phys. Rev. A 50, 3954), a formula with no fitted constant, on the binding and kinetic energies of Hartree–Fock orbitals from PySCF 2.15.1. Those are in def2-TZVP. The level with the largest share (91%) of the orbital that ωB97X-D3(BJ)'s ion lacks is moved to ωB97M-V's vertical ionisation energy, as is any that lies above that, and the others keep Hartree–Fock's energies, which are often too deep. The rates depend strongly on those levels, so they're rougher than the peak. It's the total over all the ions that a collision gives, but leaves out excitation followed by autoionisation. Orbitals of like energies are listed together. Atoms beyond Ne have that basis uncontracted, and SBKJC core potentials, after Huo and Kim (Chem. Phys. Lett. 319, 576). Ionisation from those cores is left out.", "on_G₀W₀'s_levels": "The same sum, on ωB97X-D3(BJ)'s orbitals in that basis, with their binding energies from PySCF's G₀W₀ (density-fitted, by analytic continuation), and with no level moved. Each estimates a band of the photoelectron spectrum, without spin–orbit coupling, though beyond about 20 eV a real band often breaks up into satellites. Levels that DFT puts deeper than 40 eV only keep DFT's energies, and are marked so. A level's make-up is Löwdin's, in the free atoms' orbitals.", "dipole_and_polarisability": "ωB97M-V without its VV10 term, in PySCF, with all electrons in x2c-TZVPPall and diffuse functions. The polarisability is the electronic part alone, from the dipole in small static fields."}, "checks_against_measurements": ["On 1 measured peak cross section of a transition metal's compound, BEB on Hartree–Fock's levels is off by 0.30 Å² (2.0%), but that is too few to judge. BEB on G₀W₀'s levels is off by 9.7%.", "The rates, and the cross sections away from the peak, aren't checked.", "On 23 measured first photoelectron bands of transition metals' compounds (mostly closed shells), G₀W₀ is off by a mean of 0.25 eV (2.6%) and at most 0.7 eV, which passes the limit of 5% that was set beforehand. Their deeper levels aren't checked.", "On 16 measured polarisabilities (of hydrides, halides, three metallocenes and OsO4), ωB97M-V is off by a mean of 0.31 Å³ (3.6%), which passes the limit of 6% that was set beforehand, as do its trends. It had no case like this one, so this counts as unchecked."], "doubts": ["Some of these results are doubtful; see the notes after them."], "vertical_ionisation_energy_eV": {"ωB97M-V": 8.83, "PBE0-D3(BJ)": 8.97, "r²SCAN-D4": 9.16, "B2GP-PLYP-D3(BJ)": 9.88}, "Hartree–Fock_orbitals_[binding_eV,kinetic_eV,electrons]": [[9.4, 33.6, 2], [11.5, 113.8, 4, "moved to the ionisation energy"], [11.8, 120.9, 2], [12.7, 26.4, 4], [16.9, 55.1, 4], [17.3, 56.6, 6], [17.8, 47.7, 4], [17.8, 54.2, 4], [18.5, 51.0, 10], [19.2, 28.3, 2], [20.4, 52.2, 2], [22.4, 70.5, 8], [23.8, 49.9, 2], [41.6, 77.6, 10], [68.2, 93.3, 6], [106.0, 51.0, 2], [310.2, 436.2, 10], [562.6, 794.4, 10]], "BEB_cross_section_Å²": {"10 eV": 0.247, "12 eV": 0.849, "15 eV": 2.13, "20 eV": 4.8, "30 eV": 11.0, "50 eV": 17.0, "70 eV": 19.0, "100 eV": 19.5, "200 eV": 16.8, "500 eV": 10.6, "1000 eV": 6.6}, "its_peak": {"eV": 93, "Å²": 19.5}, "BEB_rate_coefficient_for_Maxwellian_electrons_m³_per_s": {"kT = 2 eV": {"value": 4.3e-16, "with_the_methods'_highest_and_lowest_ionisation_energies": [2.9e-16, 4.3e-16]}, "kT = 3 eV": {"value": 3.1e-15, "with_the_methods'_highest_and_lowest_ionisation_energies": [2.4e-15, 3.1e-15]}, "kT = 5 eV": {"value": 2e-14, "with_the_methods'_highest_and_lowest_ionisation_energies": [1.7e-14, 2e-14]}, "kT = 10 eV": {"value": 1.1e-13, "with_the_methods'_highest_and_lowest_ionisation_energies": [1e-13, 1.1e-13]}}, "on_G₀W₀'s_levels": {"G₀W₀_levels_[binding_eV,kinetic_eV,electrons,make-up]": [[9.0, 114.7, 4, "69% Mn 3d"], [9.3, 117.2, 2, "69% Mn 3d, 23% O 2p"], [9.4, 48.2, 2, "37% Si 3p, 22% Mn 3d"], [12.1, 20.2, 4, "54% H 1s, 32% Si 3p"], [14.7, 55.8, 4, "38% O 2p, 29% C 2s"], [15.0, 63.6, 2, "28% O 2p, 26% C 2s"], [15.2, 69.5, 2, "31% Mn 3d, 26% C 2s"], [16.0, 56.0, 8, "71% O 2p, 27% C 2p"], [16.1, 47.3, 2, "46% O 2p, 22% C 2p"], [16.5, 51.6, 10, "56% O 2p, 35% C 2p"], [17.1, 51.5, 2, "44% O 2p, 20% C 2p"], [17.9, 31.6, 2, "30% Si 3s, 26% O 2p"], [19.2, 70.2, 8, "52% O 2p, 20% O 2s"], [20.2, 45.3, 2, "30% C 2s, 23% C 2p"], [35.1, 78.8, 10, "57% O 2s"], [58.9, 92.9, 6, "98% Mn 3p", "DFT's"], [91.5, 50.7, 2, "93% Mn 3s", "DFT's"], [283.6, 435.4, 10, "99% C 1s", "DFT's"], [525.7, 793.7, 10, "100% O 1s", "DFT's"]], "BEB_cross_section_Å²": {"10 eV": 0.248, "12 eV": 0.895, "15 eV": 2.4, "20 eV": 6.42, "30 eV": 13.7, "50 eV": 20.2, "70 eV": 22.3, "100 eV": 22.6, "200 eV": 19.2, "500 eV": 12.0, "1000 eV": 7.44}, "its_peak": {"eV": 88, "Å²": 22.7}, "BEB_rate_coefficient_for_Maxwellian_electrons_m³_per_s": {"kT = 2 eV": 4.9e-16, "kT = 3 eV": 3.7e-15, "kT = 5 eV": 2.5e-14, "kT = 10 eV": 1.4e-13}, "agreement": "Its first level, at 8.96 eV, is 1% above ωB97M-V's vertical ionisation energy. Its peak is 16% above that on Hartree–Fock's levels, and its rate at kT = 3 eV is 20% above theirs."}, "in_ωB97M-V": {"dipole_moment_D": 1.33, "mean_polarisability_Å³": 19.4}, "atoms_in_ωB97X-D3(BJ)_Å": "Mn 0.000 0.000 0.000; Si -0.894 -2.201 -0.276; H 0.179 -3.226 -0.416; H -1.730 -2.631 0.882; H -1.754 -2.331 -1.487; C 1.180 -0.550 -1.313; O 1.889 -0.921 -2.124; C 0.729 1.672 0.220; O 1.184 2.708 0.357; C -1.331 0.210 1.267; O -2.162 0.311 2.040; C 1.048 -0.838 1.271; O 1.674 -1.388 2.049; C -1.207 0.488 -1.315; O -1.960 0.756 -2.126", "notes_on_the_results": {"doubts": ["The double hybrid lies 0.72 eV outside the other functionals' range for the vertical ionisation energy. Either side may be wrong, as where one determinant describes a species badly."]}, "run_times": ["ωB97X-D3(BJ) relaxations of a neutral species, with its vibrations, and its single points in four functionals and with spin–orbit coupling, and its ions at that structure, its Hartree–Fock orbitals and its dipole in small fields, in PySCF (15 atoms): 1,108 s on 16 vCPUs (Intel Xeon).", "ωB97X-D3(BJ) single points of a neutral and its cation, with the neutral's Hartree–Fock orbitals and G0W0 levels, in PySCF (15 atoms): 385 s on 16 vCPUs (Intel Xeon)."]}